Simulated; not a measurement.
{"material": "amorphous Ge₅₀Si₈Se₄₂", "nominal_atomic_percent": {"Ge": 50.0, "Se": 42.0, "Si": 8.0}, "how_its_cells_were_made": "A learned potential (a NEP) cooled 6 melts of about 100 atoms (starting temperature 1200 K) at 0.7 K/ps, under 0.3 GPa, and another, PET-MAD, annealed them. VASP, in r²SCAN+rVV10 without spin, then relaxed each glass's atoms and volume at 0 K. The melts were cooled under a load, which was chosen to bring six trial glasses near their measured densities. So fast a quench leaves more disorder than a real glass has, and the composition may really crystallise or unmix.", "cell": "Number 2 of 6. One cell's values scatter about the glass's.", "atoms_in_the_cell": {"Ge": 50, "Se": 42, "Si": 8}, "structure": {"method": "A learned potential's quench, last relaxed in r²SCAN+rVV10 by our DFT code.", "cubic_cell_side_angstrom": 13.596, "positions_angstrom": {"Ge": [[6.62, 2.76, 8.54], [8.34, 10.91, 7.75], [12.93, 7.49, 1.78], [0.99, 1.26, 10.81], [6.01, 5.21, 5.16], [4.43, 9.53, 1.14], [4.75, 8.66, 6.77], [12.86, 13.51, 7.33], [8.6, 6.07, 10.15], [10.19, 11.26, 4.76], [2.02, 12.2, 3.02], [8.32, 9.84, 13.12], [0.97, 9.0, 7.27], [10.21, 4.72, 13.59], [1.56, 5.61, 6.2], [12.37, 10.2, 6.66], [6.84, 9.83, 5.96], [6.84, 3.47, 12.94], [0.2, 2.62, 12.77], [7.48, 11.9, 10.93], [4.46, 10.72, 11.05], [13.22, 11.29, 2.96], [8.34, 8.11, 4.84], [9.9, 12.94, 9.0], [6.57, 0.42, 7.14], [7.56, 7.61, 0.39], [0.82, 6.41, 0.1], [8.17, 5.65, 12.59], [1.82, 7.76, 11.84], [12.87, 8.93, 3.87], [8.71, 12.84, 6.06], [2.79, 12.58, 7.75], [7.12, 12.07, 2.64], [4.87, 6.71, 8.35], [4.73, 6.57, 3.43], [4.0, 2.79, 9.45], [8.96, 8.41, 8.69], [10.84, 7.73, 5.01], [2.2, 2.79, 5.07], [5.63, 11.36, 4.47], [9.13, 4.65, 2.27], [12.64, 4.86, 12.85], [1.13, 7.78, 5.1], [4.56, 13.07, 5.89], [3.45, 8.31, 4.66], [2.77, 6.59, 9.77], [3.18, 0.58, 4.15], [3.69, 10.34, 3.33], [13.05, 4.29, 6.11], [6.35, 10.99, 0.55]], "Se": [[6.78, 3.98, 1.88], [13.41, 2.26, 4.9], [3.11, 9.87, 8.12], [7.82, 6.2, 6.32], [2.43, 1.88, 7.51], [11.22, 8.02, 7.4], [8.78, 7.06, 2.52], [6.24, 11.94, 8.67], [12.73, 10.96, 0.63], [10.5, 0.8, 6.91], [11.68, 12.88, 3.76], [5.47, 12.53, 12.51], [11.93, 5.83, 10.75], [10.24, 9.34, 10.62], [11.06, 7.89, 0.2], [6.15, 5.81, 10.13], [9.31, 3.82, 9.24], [4.42, 5.85, 13.21], [0.79, 6.76, 8.38], [0.04, 9.13, 10.99], [12.6, 1.08, 0.57], [7.18, 1.26, 10.52], [12.08, 11.64, 8.71], [6.18, 2.75, 5.11], [8.95, 10.49, 2.75], [3.03, 4.94, 3.04], [2.2, 2.82, 0.5], [6.63, 9.38, 11.14], [10.99, 0.76, 10.73], [9.24, 2.45, 13.13], [0.4, 12.6, 11.3], [9.77, 3.71, 4.33], [12.59, 3.53, 8.38], [2.53, 4.36, 10.57], [8.3, 0.6, 2.74], [4.45, 4.8, 6.93], [3.35, 1.02, 10.94], [0.95, 12.37, 6.01], [2.37, 12.8, 0.69], [12.64, 5.25, 2.72], [2.81, 9.75, 12.94], [4.67, 0.92, 2.18]], "Si": [[0.22, 12.82, 13.56], [6.49, 1.94, 3.01], [0.35, 1.74, 8.51], [2.61, 5.02, 0.8], [11.38, 5.34, 4.67], [5.31, 7.29, 1.18], [9.25, 2.17, 10.81], [11.77, 7.95, 11.59]]}}, "density": {"method": "The volume that VASP's r²SCAN+rVV10 gave after the learned potential's quench.", "known_error": "It was about 4% under the measured density in 32 chalcogenide glasses and films.", "g_per_cm3": 4.74}, "thermal_conductivity": {"method": "Calculated by the harmonic theory of Allen and Feldman, in r²SCAN+rVV10 without spin, by our plane-wave PAW DFT code. That relaxed the cell's atoms again at its volume, to 0.003 eV/Å, and found its force constants by perturbation theory, at 300 eV and Γ. They were interpolated to 4×4×4 wavevectors, with the long-ranged forces of the Born charges. A mode's diffusivity sums its couplings to the others by the heat flux, and we gave that sum's delta function a Gaussian's standard deviation of 0.47 meV, which is four spacings of the lower half of the modes. The modes have Bose–Einstein statistics, and the structure is frozen at every temperature. Anharmonicity, the long free paths of sound waves, any electrons' heat and a film's interfaces are left out.", "known_error": "It usually reads low, and it failed its check on changes. For about 35 chalcogenide glasses and films at room temperature, it gave a median of about 0.75 of the measured value, and 0.6 to 1.15 for eight in ten. Most bulk selenides read about 0.7, as did Ge₂Sb₂Te₅, the best-measured film, while one laboratory's films and two Te-rich glasses mostly read high. It followed the changes among bulk Ge–Ga–Se glasses, but among like tellurides it did worse than assuming none. Other temperatures are unchecked, and many such glasses soften or crystallise below 600 K.", "at_300_k_w_per_m_k": 0.244, "along_x_y_and_z_at_300_k_w_per_m_k": [0.255, 0.236, 0.239], "by_temperature_w_per_m_k": {"100 K": 0.21, "150 K": 0.229, "200 K": 0.237, "250 K": 0.241, "300 K": 0.244, "400 K": 0.246, "500 K": 0.247, "600 K": 0.248}}, "dielectric_response": {"method": "Perturbation theory in r²SCAN+rVV10 by our DFT code, on one shifted k-point, with the ions' part from the harmonic modes at Γ. One soft mode can dominate that part in a cell.", "known_error": "These weren't checked against measurements, and defect levels in a quenched cell's gap can inflate them. In 99 chalcogenide cells the electronic constant was a median 6% above that of a method in VASP, and the static one 9%. In this cell, the program warned that the k-points may be too few for this response.", "electronic_dielectric_constant": 14.7, "static_dielectric_constant": 23.6, "mean_born_charges_e": {"Ge": 1.35, "Se": -2.03, "Si": 2.23}}, "run_times": ["r²SCAN+rVV10 relaxation, perturbation theory with a field and Allen–Feldman sums in our DFT code (100 atoms): 881 s on 16 vCPUs (AMD EPYC)."]}